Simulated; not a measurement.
{"formula": "Bi2Te", "space_group": "P-3m1", "property": "plasma frequency and Fermi velocity", "method": {"name": "r²SCAN+rVV10", "program": "The DFT code and BoltzTraP2 26.3.1", "known_error": "In our tests on 28 metals, its plasma frequencies missed the measured ones by 13% in the median and were mostly too high, most of all in the magnets Fe and FeSn, at 1.7 and 2.6 times the measured."}, "notes": ["The sums over the Fermi surface are at 300 K, without spin–orbit coupling. The plasma frequency is Drude's, unscreened. All electrons are taken to have one mean free path λ, which isn't calculated. Correlations that make electrons heavier are left out."], "caution": "Some of these results are doubtful; see the notes after them.", "values": {"plasma_frequency_eV": 0.96, "rms_fermi_velocity_1e5_m_per_s": 5.61, "resistivity_times_mean_free_path_1e-16_ohm_m2": 321, "lowest_plasma_frequency_eV": 0.53, "highest_plasma_frequency_eV": 1.11, "resistivity_times_mean_free_path_along_best_axis_1e-16_ohm_m2": 241, "resistivity_times_mean_free_path_along_worst_axis_1e-16_ohm_m2": 971}, "structure": {"cell": {"a": 4.466, "c": 18.233}, "sites": [["Bi", "2c", 0, 0, 0.3412], ["Bi", "2d", "1/3", "2/3", 0.1091], ["Bi", "2d", "1/3", "2/3", 0.4308], ["Te", "1a", 0, 0, 0], ["Te", "2d", "1/3", "2/3", 0.7984]], "relaxed_in": "r²SCAN+rVV10", "starting_structure": "a calculated one from the Alexandria database"}, "ground_state": {"method": "r²SCAN+rVV10", "program": "dft", "energy_above_hull_meV_per_atom": 5, "magnetic_order": "none"}, "notes_on_the_results": {"notes": ["The plasma frequency is 1.11 eV in the ab plane and 0.53 along c, with a root mean square of 0.96.", "The resistivity times λ is 241 × 10⁻¹⁶ Ω m² in the ab plane and 971 along c, with a harmonic mean of 321.", "These figures aren't quite converged: between the two densest k-meshes that were used, the lowest, the middle and the highest plasma frequency differ by 0.02, 0.04 and 0.04 eV, and their root mean square by 4%.", "A check of the slopes at some points suggests that the interpolation makes the plasma frequency about 4% too low.", "In this method it has few carriers, whose number rests on a slight overlap of the bands, so these figures are only rough.", "The remaining notes are on the crystal's structure and ground state.", "The ground state's bands, in r²SCAN+rVV10, touch or overlap only slightly, and that functional can close a real gap."]}, "run_times": {"this_property": ["r²SCAN+rVV10 single point with band energies (9 atoms, 98 k-points, bands at 38 k-points): 10 s on 4 vCPUs (AMD EPYC).", "r²SCAN+rVV10 single point with band energies, 18 runs (9 atoms, 98 k-points): from 9 s (bands at 100 k-points) to 81 s (bands at 1,832 k-points) on 16 vCPUs, summing to 12 min.", "BoltzTraP2, band interpolation and Boltzmann transport, 4 runs (9 atoms, 5 bands): from 2 s (38 irreducible k-points) to 11 s (1,286 irreducible k-points) on 4 vCPUs (AMD EPYC), summing to 19 s.", "BoltzTraP2, band interpolation and Boltzmann transport, 2 runs (9 atoms, 5 bands): 77 s (4,197 irreducible k-points) and 13 min (12,821 irreducible k-points) on 32 vCPUs.", "Together these used 11 vCPU-hours."]}}